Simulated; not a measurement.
{"formula": "NpSn2F8", "space_group": "C2/m", "property": "refractive index and optical absorption", "method": {"name": "r²SCAN+rVV10 by independent particles, moved to HSE06's gap, without excitons, local fields, phonons or spin–orbit coupling", "program": "dft", "known_error": "We have no test on magnets, and in our tests on 54 other crystals with direct gaps over 1.2 eV, it missed the refractive index measured below the gap by 3% on average."}, "notes": ["Spin–orbit coupling, which is left out, splits a partly filled f shell, and may change the gap and this spectrum markedly.", "The onsets share the error of HSE06's gap. We have no test on such magnets, and in our tests on four magnetic dioxides of actinides HSE06 missed the measured gap by 0.3 eV on average.", "Coordinates of k are in the reciprocal axes of the conventional cell.", "The remaining notes are on the crystal's structure and ground state.", "A partly filled 5f shell has several states in r²SCAN, and a calculation can end in one that is up to 0.1 eV per atom above the lowest, with another gap and another ranking of the magnetic orders.", "The ground state's moments on neptunium are the spins alone, without the orbital moments that spin–orbit coupling brings. The real moments on neptunium, and their order, may be quite different, or they may vanish.", "r²SCAN puts the filled 5f levels of neptunium too high and the empty ones too low, so the real gap may be much wider than r²SCAN's, as it was by 1.5 to 2 eV in our tests of three dioxides.", "With spin–orbit coupling a gap in r²SCAN+rVV10 is usually too narrow, so it needn't be nearer the real one than the gap without.", "r²SCAN+rVV10 can choose the wrong magnetic order, or give one to a crystal that really has none."], "caution": "Some of these results are doubtful; see the notes after them.", "values": {"refractive_index_at_long_wavelengths": 1.79, "electronic_permittivity": 3.19, "refractive_index_at_589_nm": 1.82, "refractive_index_at_589_nm_by_polarisation": {"at 5° from c": 1.8, "along b": 1.81, "nearly perpendicular to the bc plane": 1.84}, "birefringence_at_long_wavelengths": 0.035, "birefringence_at_589_nm": 0.042, "abbe_number": 34, "onset_of_direct_absorption_at_1_per_μm_eV": 3.49, "onset_above_band_gap_eV": 0.18, "onset_of_direct_absorption_at_10_per_μm_eV": 4.4, "direct_absorption_at_589_nm_per_μm": 0, "efficiency_of_an_ideal_solar_cell_0.5_μm_thick_by_direct_absorption_percent": 1.3}, "structure": {"cell": {"a": 14.793, "b": 4.006, "c": 5.718, "beta": 112.56}, "sites": [["Np", "2a", 0, 0, 0], ["Sn", "4i", 0.3216, 0, 0.3484], ["F", "4i", 0.0992, 0, 0.4193], ["F", "4i", 0.1405, 0, 0.9688], ["F", "4i", 0.2863, 0, 0.676], ["F", "4i", 0.5048, 0, 0.7909]], "relaxed_in": "r²SCAN+rVV10", "starting_structure": "a calculated one from the Alexandria database"}, "ground_state": {"method": "r²SCAN+rVV10", "program": "dft", "energy_above_hull_meV_per_atom": 51, "magnetic_order": "ferromagnetic", "kind_of_order_is_decided_in_this_method": false}, "notes_on_the_results": {"notes": ["Every transition is moved up by 1.92 eV, which makes the least direct gap 3.31 eV, as in HSE06. That is also its band gap.", "The transition across r²SCAN+rVV10's least direct gap, at the zone-boundary point k = (0.5, 0.5, −0.5), is forbidden or nearly so: its Kane energy 2|p|²/m is under 0.01 eV. No transition at that point up to 3.0 eV higher has a mean Kane energy of 1 eV.", "Some polarisation reaches 1 per μm at 3.44 eV, and at 3.60 eV all of them do, a spread of 0.16 eV. The first polarisation lies nearly perpendicular to the bc plane and the last along b, 90° apart.", "Up to 10 eV, the mean ε₂, smoothed by 0.1 eV, has peaks of 0.60 at 4.5 eV, 0.69 at 6.4 eV, 5.6 at 7.7 eV and 4.4 at 8.5 eV.", "The shift exceeds the gap that it corrects, so the strength of the absorption near the edge is uncertain. Where that absorption is strong, the index is uncertain too, even at long wavelengths. In a magnet one shift for all transitions is crude, and those within an ion's own shell, which colour many such crystals, are missing. Local fields would lower the index and the absorption most for light polarised perpendicular to its chains. With Np, spin–orbit coupling could lower the edge by anything from almost nothing to about 1.2 eV, and no value from this spectrum is corrected for that. If p, d or f levels of Np form a band edge, spin–orbit coupling mixes them, which can brighten a weak or forbidden transition, though not one that parity forbids, and can shrink the spread between polarisations. r²SCAN+rVV10 misplaces the f levels of Np, so the transitions from or to them are unreliable.", "The remaining notes are on the crystal's structure and ground state.", "The magnetic order is undecided, since the lowest states are too close to rank with confidence.", "The gap depends on the order: in r²SCAN+rVV10 and on the same k-points, another state, with opposed spins and no net moment, has a gap that is 0.08 eV wider."]}, "run_times": {"this_property": ["HSE06 single point with band energies, 2 runs (11 atoms, 48 k-points, bands at 4 k-points, spin-polarised): 2.1 to 2.9 min each on 16 vCPUs (Intel Xeon).", "PBEsol+U single point, 2 runs (11 atoms, 20 k-points, spin-polarised): 18 to 22 s each on 4 vCPUs (Intel Xeon).", "PBEsol+U search for the lowest filling of the orbitals (11 atoms, 20 k-points, spin-polarised, light settings): 54 s on 4 vCPUs (Intel Xeon).", "r²SCAN+rVV10 single point with independent-particle optics, 2 runs (11 atoms, 360 k-points, spin-polarised): 63 s (1 k-point for the optics, 27 empty bands) and 3.5 min (46 empty bands, k·p interpolation between the k-points) on 16 vCPUs.", "Together these used 2.7 vCPU-hours."]}}